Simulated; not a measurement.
{"material": "amorphous Si₁O₀.₄₄N₁.₀₄ on Ge", "family": "amorphous insulators on silicon, germanium and other cubic channels", "design": {"channel": "Ge", "host": "Si", "guest": "Si", "share": 0.4, "nitrogen": 0.7}, "what": "one periodic stack of amorphous Si₁O₀.₄₄N₁.₀₄ and Ge(001), with two interfaces", "formula": "Ge88N76O32Si65", "method": "A stack is periodic, with two abrupt interfaces on Ge(001), and has no native oxide, interlayer, hydrogen or fixed charge. The insulator has just enough extra anions to take the electrons of the faces' cut bonds. The insulator was melted and quenched between the faces by the learned potential PET-MAD, with every mass set to 25 u, under restraints that keep the channel whole, its back bonds free of anions, the anions apart and the film unpolarised. Then r²SCAN relaxed it for up to about eight steps at one k-point, with the channel's inner planes held, and lined up the two sides by the potentials at their atoms. The insulator's edges are medians over 5 cells of the glass alone, which PET-MAD quenched and r²SCAN relaxed. They are from PBE0 with 1/ε∞ of exact exchange, in one snapshot of PET-MAD's zero-point and 300 K vibrations. The channel's edges are HSE06's at r²SCAN's lattice, with the valence edge raised as spin–orbit coupling raises r²SCAN's. The code is our DFT code, but for the channel's lattice and spin–orbit shift and the glass's ε∞, which are VASP's.", "check_against_measurements": {"summary": "This method failed its check, against internal photoemission from one group on 12 channels and photoemission from seven groups on silicon. Between channels, a change in the insulator's conduction edge over the channel's valence edge was 0.68 eV off (root mean square), where 0.5 was allowed and predicting no change gives 0.70. A change of insulator was 0.69 eV off for electrons, against 0.64, and 0.87 for holes, against 0.92. Without silica, both were about twice as far off as predicting no change. Against internal photoemission, the conduction edges of insulators other than silica lay 0.5 eV too low on silicon, on average, and 0.5 eV too high on germanium. Barriers for holes were 0.7 eV too high on average, and Al₂O₃'s and HfO₂'s on silicon 0.9 to 2.3 eV too high. Nine of the alloy channels weren't compared, SiGe among them. The channel's gap, which the barrier for electrons subtracts, is unchecked, as are the density, the permittivity and the bonds.", "properties": {}}, "caveats": ["The potential feels no long-range field, and it sets where the ions near the interface end up, and so the interface's dipole. Melting eight pairs again in r²SCAN moved their mean barriers by up to 0.7 eV, and the standard errors leave that out.", "A stack has a gap if r²SCAN gives it over 0.3 eV at its one k-point. The others are averaged in, and the mean is unsound if they are the majority.", "By our own rule, a cell is partly crystallised if its cations' strongest Bragg peak is over half a perfect crystal's. Glassy ones have 0.15 to 0.4 of it, and some lie between.", "The hybrid's gaps of these glasses can miss those of real films by about 2 eV either way. Silica's is 9.9 eV against a measured 8.9 (Afanas'ev and Stesmans, 2000)."], "this_stack": {"electron_barrier_ev": null, "hole_barrier_ev": null, "r2scan_gap_at_one_k_point_ev": 0.037}, "mean_of_all_stacks": {"electron_barrier_ev": null, "hole_barrier_ev": null, "percent_with_a_gap": 10.0}, "partly_crystallised": false, "strongest_bragg_peak_of_the_cations": 0.137, "mean_atom_of_the_channel_faces": {"bonds_to_insulator_anions": 1.812, "bonds_to_insulator_cations": 0.25, "bonds_along_the_face": 0.0, "share_with_under_four_bonds": 0.188}, "largest_force_left_ev_angstrom": 0.061, "quench_ps": 13.8, "structure_from_learned_potential": {"lattice_angstrom": [[11.361, 0.0, 0.0], [0.0, 11.361, 0.0], [0.0, 0.0, 33.329]], "sites_fractional": [["Ge", 0.0055, 0.0135, 0.4292], ["Ge", 0.239, 0.1694, 0.4384], ["Ge", 0.0348, 0.5003, 0.4259], ["Ge", 0.2001, 0.7317, 0.435], ["Ge", 0.4577, 0.9323, 0.4278], ["Ge", 0.7172, 0.2581, 0.4225], ["Ge", 0.5102, 0.5184, 0.4219], ["Ge", 0.8106, 0.7935, 0.4248], ["Ge", 0.1523, 0.3551, 0.3888], ["Ge", 0.3763, 0.1004, 0.3846], ["Ge", 0.1189, 0.8765, 0.3848], ["Ge", 0.3669, 0.647, 0.3876], ["Ge", 0.6246, 0.3928, 0.3761], ["Ge", 0.8696, 0.1315, 0.3862], ["Ge", 0.6363, 0.8809, 0.3882], ["Ge", 0.8932, 0.6229, 0.3851], ["Ge", 0.0041, 0.2546, 0.3442], ["Ge", 0.2454, 0.9943, 0.3404], ["Ge", 0.0035, 0.7513, 0.3405], ["Ge", 0.256, 0.501, 0.3441], ["Ge", 0.4961, 0.2471, 0.342], ["Ge", 0.7512, 0.0048, 0.3419], ["Ge", 0.5057, 0.7551, 0.3432], ["Ge", 0.7594, 0.5123, 0.3393], ["Ge", 0.125, 0.125, 0.2983], ["Ge", 0.375, 0.375, 0.2983], ["Ge", 0.125, 0.625, 0.2983], ["Ge", 0.375, 0.875, 0.2983], ["Ge", 0.625, 0.125, 0.2983], ["Ge", 0.875, 0.375, 0.2983], ["Ge", 0.625, 0.625, 0.2983], ["Ge", 0.875, 0.875, 0.2983], ["Ge", 0.0, 0.0, 0.2557], ["Ge", 0.25, 0.25, 0.2557], ["Ge", 0.0, 0.5, 0.2557], ["Ge", 0.25, 0.75, 0.2557], ["Ge", 0.5, 0.0, 0.2557], ["Ge", 0.75, 0.25, 0.2557], ["Ge", 0.5, 0.5, 0.2557], ["Ge", 0.75, 0.75, 0.2557], ["Ge", 0.125, 0.375, 0.213], ["Ge", 0.375, 0.125, 0.213], ["Ge", 0.125, 0.875, 0.213], ["Ge", 0.375, 0.625, 0.213], ["Ge", 0.625, 0.375, 0.213], ["Ge", 0.875, 0.125, 0.213], ["Ge", 0.625, 0.875, 0.213], ["Ge", 0.875, 0.625, 0.213], ["Ge", 0.0, 0.25, 0.1704], ["Ge", 0.25, 0.0, 0.1704], ["Ge", 0.0, 0.75, 0.1704], ["Ge", 0.25, 0.5, 0.1704], ["Ge", 0.5, 0.25, 0.1704], ["Ge", 0.75, 0.0, 0.1704], ["Ge", 0.5, 0.75, 0.1704], ["Ge", 0.75, 0.5, 0.1704], ["Ge", 0.125, 0.125, 0.1278], ["Ge", 0.375, 0.375, 0.1278], ["Ge", 0.125, 0.625, 0.1278], ["Ge", 0.375, 0.875, 0.1278], ["Ge", 0.625, 0.125, 0.1278], ["Ge", 0.875, 0.375, 0.1278], ["Ge", 0.625, 0.625, 0.1278], ["Ge", 0.875, 0.875, 0.1278], ["Ge", 0.0017, 0.9989, 0.0792], ["Ge", 0.2476, 0.2504, 0.0836], ["Ge", 0.0129, 0.4939, 0.0856], ["Ge", 0.2559, 0.7495, 0.0791], ["Ge", 0.5018, 0.9909, 0.0845], ["Ge", 0.7603, 0.2399, 0.0878], ["Ge", 0.5051, 0.4985, 0.0869], ["Ge", 0.7446, 0.7602, 0.0854], ["Ge", 0.143, 0.384, 0.0374], ["Ge", 0.3769, 0.121, 0.0437], ["Ge", 0.134, 0.8849, 0.0299], ["Ge", 0.4113, 0.6308, 0.0399], ["Ge", 0.6427, 0.3735, 0.0508], ["Ge", 0.8743, 0.1353, 0.0371], ["Ge", 0.6104, 0.8621, 0.0368], ["Ge", 0.8868, 0.636, 0.0515], ["Ge", 0.9837, 0.2882, 0.9949], ["Ge", 0.2774, 0.0256, 0.9824], ["Ge", 0.0071, 0.7262, 0.9982], ["Ge", 0.3248, 0.4811, 0.9945], ["Ge", 0.5125, 0.2542, 0.0104], ["Ge", 0.7023, 0.0382, 0.9998], ["Ge", 0.5584, 0.6828, 0.9787], ["Ge", 0.782, 0.4945, 0.0125], ["Si", 0.0662, 0.5611, 0.6604], ["Si", 0.1223, 0.501, 0.7487], ["N", 0.9705, 0.0825, 0.6552], ["Si", 0.1226, 0.081, 0.657], ["Si", 0.4253, 0.7251, 0.7031], ["Si", 0.2546, 0.743, 0.5365], ["Si", 0.5887, 0.7691, 0.7767], ["Si", 0.9559, 0.5173, 0.9408], ["O", 0.6255, 0.4026, 0.7018], ["Si", 0.8594, 0.3914, 0.4939], ["Si", 0.8065, 0.5877, 0.8599], ["Si", 0.8447, 0.5352, 0.5616], ["Si", 0.174, 0.4851, 0.829], ["N", 0.5382, 0.3158, 0.5082], ["N", 0.2999, 0.5525, 0.9486], ["O", 0.7311, 0.2799, 0.7555], ["Si", 0.6124, 0.9813, 0.7971], ["N", 0.2491, 0.791, 0.4834], ["Si", 0.5023, 0.5251, 0.7864], ["O", 0.6003, 0.0028, 0.682], ["N", 0.448, 0.4083, 0.7581], ["N", 0.2892, 0.7659, 0.7275], ["Si", 0.8614, 0.9316, 0.7555], ["Si", 0.2156, 0.3368, 0.6838], ["Si", 0.3526, 0.2134, 0.9045], ["N", 0.3657, 0.3447, 0.6728], ["Si", 0.9895, 0.1702, 0.8411], ["N", 0.8804, 0.8855, 0.7092], ["Si", 0.516, 0.261, 0.5557], ["Si", 0.5187, 0.6629, 0.5562], ["N", 0.682, 0.5631, 0.9756], ["O", 0.2019, 0.0781, 0.6123], ["Si", 0.4742, 0.2729, 0.465], ["O", 0.9677, 0.4145, 0.4637], ["O", 0.8979, 0.3151, 0.5328], ["Si", 0.4004, 0.8205, 0.8429], ["Si", 0.6019, 0.1443, 0.6725], ["Si", 0.2229, 0.4752, 0.9161], ["Si", 0.7871, 0.179, 0.7839], ["O", 0.0163, 0.7273, 0.5606], ["N", 0.2562, 0.322, 0.9154], ["O", 0.5698, 0.2045, 0.4356], ["O", 0.6403, 0.7041, 0.5336], ["N", 0.2821, 0.0761, 0.5449], ["N", 0.6962, 0.098, 0.8173], ["N", 0.9914, 0.4911, 0.5683], ["Si", 0.8384, 0.8606, 0.5003], ["N", 0.4987, 0.2692, 0.8987], ["Si", 0.103, 0.292, 0.9189], ["Si", 0.8535, 0.1657, 0.634], ["Si", 0.952, 0.3864, 0.6546], ["Si", 0.311, 0.3399, 0.7686], ["O", 0.8191, 0.5923, 0.7415], ["N", 0.6258, 0.6206, 0.7819], ["Si", 0.3986, 0.9502, 0.9215], ["Si", 0.529, 0.5793, 0.6457], ["N", 0.7193, 0.8632, 0.7862], ["N", 0.0892, 0.6306, 0.4472], ["N", 0.2381, 0.3508, 0.8135], ["Si", 0.4007, 0.0795, 0.514], ["Si", 0.5106, 0.9374, 0.7135], ["Si", 0.0862, 0.6077, 0.5755], ["O", 0.539, 0.9216, 0.9203], ["O", 0.0351, 0.4556, 0.8386], ["Si", 0.6041, 0.4232, 0.5829], ["Si", 0.2742, 0.9697, 0.5827], ["O", 0.672, 0.6055, 0.6558], ["N", 0.6017, 0.1594, 0.9751], ["O", 0.7013, 0.3405, 0.9308], ["N", 0.6892, 0.1065, 0.9025], ["N", 0.7704, 0.7486, 0.476], ["O", 0.1908, 0.9588, 0.7596], ["O", 0.3544, 0.912, 0.8767], ["Si", 0.4364, 0.3086, 0.6284], ["Si", 0.7756, 0.9573, 0.5961], ["Si", 0.5159, 0.462, 0.4989], ["N", 0.4132, 0.9514, 0.601], ["Si", 0.7838, 0.5747, 0.6287], ["N", 0.3684, 0.0005, 0.711], ["Si", 0.2831, 0.6983, 0.7757], ["N", 0.5726, 0.5128, 0.9064], ["Si", 0.7033, 0.4863, 0.9319], ["Si", 0.7422, 0.3135, 0.7073], ["N", 0.116, 0.0913, 0.4557], ["Si", 0.9211, 0.5065, 0.7242], ["N", 0.9233, 0.2937, 0.6169], ["N", 0.085, 0.2416, 0.8709], ["Si", 0.4882, 0.3598, 0.7097], ["N", 0.742, 0.2033, 0.6721], ["O", 0.32, 0.1668, 0.8582], ["N", 0.1049, 0.4122, 0.6582], ["N", 0.5958, 0.5606, 0.4685], ["O", 0.1782, 0.1973, 0.6787], ["Si", 0.9294, 0.4045, 0.8093], ["N", 0.8964, 0.2537, 0.8118], ["N", 0.5376, 0.0284, 0.7575], ["Si", 0.7496, 0.7987, 0.8388], ["N", 0.5075, 0.6918, 0.6062], ["N", 0.8737, 0.38, 0.6989], ["Si", 0.904, 0.7852, 0.5834], ["O", 0.2881, 0.7915, 0.8133], ["N", 0.5203, 0.1127, 0.5465], ["O", 0.2359, 0.5302, 0.8697], ["N", 0.5216, 0.4385, 0.625], ["O", 0.825, 0.0743, 0.7537], ["N", 0.0001, 0.6559, 0.953], ["N", 0.8954, 0.4257, 0.979], ["Si", 0.5293, 0.0499, 0.5944], ["N", 0.3713, 0.2808, 0.5822], ["O", 0.4133, 0.6365, 0.7791], ["N", 0.5159, 0.2097, 0.7097], ["N", 0.0743, 0.4423, 0.923], ["O", 0.7459, 0.9425, 0.9581], ["Si", 0.7643, 0.0608, 0.8613], ["N", 0.3604, 0.1825, 0.4764], ["N", 0.7424, 0.9126, 0.872], ["O", 0.4255, 0.357, 0.9831], ["N", 0.4288, 0.4168, 0.455], ["N", 0.5261, 0.1723, 0.6283], ["N", 0.8209, 0.6632, 0.5886], ["N", 0.8331, 0.5286, 0.9064], ["N", 0.7822, 0.1004, 0.597], ["O", 0.9045, 0.0799, 0.864], ["N", 0.8897, 0.8766, 0.6234], ["O", 0.4374, 0.701, 0.8673], ["Si", 0.7007, 0.6305, 0.4969], ["N", 0.1235, 0.2745, 0.564], ["Si", 0.0856, 0.9929, 0.7882], ["N", 0.5248, 0.8598, 0.8159], ["N", 0.6785, 0.6796, 0.864], ["N", 0.2141, 0.3895, 0.7324], ["Si", 0.626, 0.2184, 0.9281], ["N", 0.1325, 0.9432, 0.679], ["N", 0.9174, 0.5383, 0.6498], ["N", 0.6246, 0.9266, 0.6027], ["N", 0.8018, 0.4818, 0.8203], ["N", 0.836, 0.8846, 0.5488], ["N", 0.5239, 0.5141, 0.547], ["O", 0.3425, 0.8888, 0.9615], ["N", 0.4515, 0.9604, 0.4857], ["Si", 0.9528, 0.9333, 0.67], ["Si", 0.5153, 0.4036, 0.8792], ["N", 0.0546, 0.5819, 0.7111], ["N", 0.8011, 0.5246, 0.5122], ["N", 0.5035, 0.4863, 0.8372], ["N", 0.1097, 0.1183, 0.8124], ["N", 0.5342, 0.798, 0.7311], ["Si", 0.6751, 0.9588, 0.9166], ["O", 0.7616, 0.3193, 0.4684], ["N", 0.1899, 0.5795, 0.7867], ["Si", 0.9946, 0.3337, 0.5705], ["N", 0.9894, 0.4461, 0.765], ["Si", 0.7777, 0.5998, 0.7881], ["O", 0.1249, 0.6309, 0.6231], ["Si", 0.2404, 0.9147, 0.7159], ["Si", 0.3946, 0.8236, 0.489], ["Si", 0.5477, 0.6143, 0.8691], ["O", 0.2023, 0.6118, 0.5469], ["Si", 0.5028, 0.8404, 0.6194], ["N", 0.442, 0.5926, 0.6852], ["Si", 0.2415, 0.2013, 0.5721], ["N", 0.0478, 0.2067, 0.955], ["N", 0.3497, 0.0899, 0.9337], ["Si", 0.201, 0.2185, 0.8381], ["N", 0.7455, 0.4641, 0.5931], ["N", 0.4114, 0.7323, 0.5285], ["Si", 0.4295, 0.1176, 0.7382], ["N", 0.897, 0.9162, 0.4569], ["N", 0.9637, 0.9235, 0.7915], ["N", 0.218, 0.8458, 0.568], ["O", 0.454, 0.829, 0.6667], ["O", 0.3376, 0.1983, 0.7635], ["N", 0.853, 0.6949, 0.8233]]}, "structure_after_r2scan": {"lattice_angstrom": [[11.361, 0.0, 0.0], [0.0, 11.361, 0.0], [0.0, 0.0, 33.329]], "sites_fractional": [["Ge", 0.998, 0.0114, 0.4298], ["Ge", 0.2311, 0.1658, 0.4387], ["Ge", 0.0249, 0.4987, 0.4274], ["Ge", 0.186, 0.7254, 0.4372], ["Ge", 0.4572, 0.9284, 0.4291], ["Ge", 0.7077, 0.2569, 0.423], ["Ge", 0.5024, 0.5168, 0.4222], ["Ge", 0.8045, 0.7898, 0.4255], ["Ge", 0.1441, 0.357, 0.3888], ["Ge", 0.3713, 0.0956, 0.3847], ["Ge", 0.1122, 0.8715, 0.3852], ["Ge", 0.3615, 0.6453, 0.3875], ["Ge", 0.6173, 0.3914, 0.376], ["Ge", 0.8648, 0.1327, 0.3864], ["Ge", 0.6351, 0.8804, 0.3877], ["Ge", 0.8857, 0.621, 0.385], ["Ge", 0.0027, 0.2531, 0.3441], ["Ge", 0.2411, 0.9898, 0.3407], ["Ge", 0.9992, 0.7465, 0.3403], ["Ge", 0.2526, 0.4996, 0.3441], ["Ge", 0.4917, 0.2435, 0.3422], ["Ge", 0.7504, 0.0036, 0.3418], ["Ge", 0.5026, 0.7534, 0.3435], ["Ge", 0.7556, 0.5079, 0.3394], ["Ge", 0.125, 0.125, 0.2983], ["Ge", 0.375, 0.375, 0.2983], ["Ge", 0.125, 0.625, 0.2983], ["Ge", 0.375, 0.875, 0.2983], ["Ge", 0.625, 0.125, 0.2983], ["Ge", 0.875, 0.375, 0.2983], ["Ge", 0.625, 0.625, 0.2983], ["Ge", 0.875, 0.875, 0.2983], ["Ge", 0.0, 0.0, 0.2557], ["Ge", 0.25, 0.25, 0.2557], ["Ge", 0.0, 0.5, 0.2557], ["Ge", 0.25, 0.75, 0.2557], ["Ge", 0.5, 0.0, 0.2557], ["Ge", 0.75, 0.25, 0.2557], ["Ge", 0.5, 0.5, 0.2557], ["Ge", 0.75, 0.75, 0.2557], ["Ge", 0.125, 0.375, 0.213], ["Ge", 0.375, 0.125, 0.213], ["Ge", 0.125, 0.875, 0.213], ["Ge", 0.375, 0.625, 0.213], ["Ge", 0.625, 0.375, 0.213], ["Ge", 0.875, 0.125, 0.213], ["Ge", 0.625, 0.875, 0.213], ["Ge", 0.875, 0.625, 0.213], ["Ge", 0.0, 0.25, 0.1704], ["Ge", 0.25, 0.0, 0.1704], ["Ge", 0.0, 0.75, 0.1704], ["Ge", 0.25, 0.5, 0.1704], ["Ge", 0.5, 0.25, 0.1704], ["Ge", 0.75, 0.0, 0.1704], ["Ge", 0.5, 0.75, 0.1704], ["Ge", 0.75, 0.5, 0.1704], ["Ge", 0.125, 0.125, 0.1278], ["Ge", 0.375, 0.375, 0.1278], ["Ge", 0.125, 0.625, 0.1278], ["Ge", 0.375, 0.875, 0.1278], ["Ge", 0.625, 0.125, 0.1278], ["Ge", 0.875, 0.375, 0.1278], ["Ge", 0.625, 0.625, 0.1278], ["Ge", 0.875, 0.875, 0.1278], ["Ge", 0.9993, 0.0003, 0.0793], ["Ge", 0.246, 0.2514, 0.084], ["Ge", 0.0097, 0.4968, 0.0855], ["Ge", 0.2518, 0.7519, 0.0791], ["Ge", 0.5002, 0.9916, 0.0847], ["Ge", 0.7572, 0.2424, 0.0878], ["Ge", 0.5018, 0.5005, 0.087], ["Ge", 0.7418, 0.763, 0.0856], ["Ge", 0.1356, 0.382, 0.0375], ["Ge", 0.3739, 0.1213, 0.0445], ["Ge", 0.1258, 0.8839, 0.0291], ["Ge", 0.3962, 0.6251, 0.0401], ["Ge", 0.6358, 0.3733, 0.0507], ["Ge", 0.8661, 0.1326, 0.0369], ["Ge", 0.602, 0.8592, 0.0366], ["Ge", 0.8784, 0.6339, 0.0514], ["Ge", 0.9686, 0.2867, 0.9942], ["Ge", 0.2767, 0.0191, 0.9842], ["Ge", 0.9977, 0.7222, 0.998], ["Ge", 0.312, 0.475, 0.9938], ["Ge", 0.5065, 0.2533, 0.0107], ["Ge", 0.6912, 0.0351, 0.9989], ["Ge", 0.5448, 0.6737, 0.9777], ["Ge", 0.7711, 0.4945, 0.012], ["Si", 0.0513, 0.5578, 0.6597], ["Si", 0.1053, 0.4989, 0.7474], ["N", 0.9547, 0.0788, 0.6547], ["Si", 0.1066, 0.0783, 0.6555], ["Si", 0.4084, 0.7188, 0.7022], ["Si", 0.2452, 0.7379, 0.5357], ["Si", 0.5729, 0.7635, 0.7752], ["Si", 0.9415, 0.5144, 0.9394], ["O", 0.6101, 0.3965, 0.7009], ["Si", 0.8479, 0.3881, 0.4939], ["Si", 0.7912, 0.5834, 0.858], ["Si", 0.8327, 0.5297, 0.5619], ["Si", 0.1581, 0.4794, 0.8279], ["N", 0.5293, 0.31, 0.508], ["N", 0.2846, 0.5482, 0.9487], ["O", 0.7127, 0.2752, 0.7547], ["Si", 0.5955, 0.9771, 0.7954], ["N", 0.2387, 0.7884, 0.4841], ["Si", 0.4871, 0.5204, 0.7847], ["O", 0.5847, 0.9972, 0.6819], ["N", 0.4314, 0.4032, 0.757], ["N", 0.2724, 0.76, 0.7266], ["Si", 0.8422, 0.9272, 0.7551], ["Si", 0.1997, 0.3331, 0.6826], ["Si", 0.3384, 0.2086, 0.9044], ["N", 0.3502, 0.339, 0.6718], ["Si", 0.9743, 0.1672, 0.8397], ["N", 0.8742, 0.879, 0.7094], ["Si", 0.5014, 0.2567, 0.5548], ["Si", 0.5069, 0.6579, 0.5553], ["N", 0.6667, 0.5571, 0.975], ["O", 0.1866, 0.071, 0.6116], ["Si", 0.4661, 0.2681, 0.4645], ["O", 0.9555, 0.4067, 0.4629], ["O", 0.8863, 0.3112, 0.5328], ["Si", 0.3867, 0.8148, 0.8419], ["Si", 0.585, 0.1385, 0.672], ["Si", 0.2088, 0.4707, 0.9154], ["Si", 0.7707, 0.1745, 0.7824], ["O", 0.0037, 0.7238, 0.5597], ["N", 0.242, 0.3169, 0.9164], ["O", 0.5628, 0.1983, 0.4359], ["O", 0.6309, 0.6982, 0.5345], ["N", 0.2681, 0.0698, 0.5442], ["N", 0.6791, 0.0938, 0.8161], ["N", 0.9792, 0.4865, 0.5695], ["Si", 0.8303, 0.8572, 0.5007], ["N", 0.4842, 0.2652, 0.8991], ["Si", 0.0889, 0.2876, 0.918], ["Si", 0.8371, 0.1616, 0.6343], ["Si", 0.936, 0.3802, 0.6547], ["Si", 0.294, 0.3356, 0.7671], ["O", 0.802, 0.5896, 0.7391], ["N", 0.6111, 0.6162, 0.7812], ["Si", 0.3868, 0.9449, 0.9209], ["Si", 0.5135, 0.5745, 0.6449], ["N", 0.7037, 0.8609, 0.7842], ["N", 0.0861, 0.618, 0.4536], ["N", 0.2238, 0.3458, 0.8128], ["Si", 0.3886, 0.0745, 0.5137], ["Si", 0.4911, 0.9301, 0.7114], ["Si", 0.074, 0.6042, 0.5747], ["O", 0.5275, 0.9179, 0.9207], ["O", 0.0192, 0.4492, 0.8371], ["Si", 0.5902, 0.4187, 0.5824], ["Si", 0.2598, 0.9644, 0.5818], ["O", 0.6558, 0.602, 0.6556], ["N", 0.5927, 0.1581, 0.975], ["O", 0.6888, 0.3368, 0.9304], ["N", 0.6756, 0.1031, 0.9016], ["N", 0.7611, 0.746, 0.4765], ["O", 0.1697, 0.9498, 0.7579], ["O", 0.3424, 0.906, 0.8764], ["Si", 0.4222, 0.3041, 0.6272], ["Si", 0.7616, 0.9498, 0.5955], ["Si", 0.5082, 0.456, 0.4984], ["N", 0.3981, 0.9466, 0.601], ["Si", 0.7682, 0.5705, 0.6289], ["N", 0.3484, 0.9942, 0.7102], ["Si", 0.2673, 0.6929, 0.7749], ["N", 0.5578, 0.5073, 0.9052], ["Si", 0.6879, 0.4824, 0.9304], ["Si", 0.7265, 0.308, 0.7065], ["N", 0.1121, 0.083, 0.4572], ["Si", 0.905, 0.5068, 0.7201], ["N", 0.907, 0.289, 0.6167], ["N", 0.0705, 0.2358, 0.8703], ["Si", 0.4718, 0.3562, 0.7083], ["N", 0.7253, 0.196, 0.6717], ["O", 0.3041, 0.1623, 0.8586], ["N", 0.0882, 0.4087, 0.6575], ["N", 0.5863, 0.5579, 0.4688], ["O", 0.162, 0.1933, 0.6776], ["Si", 0.9138, 0.4012, 0.8068], ["N", 0.8816, 0.2491, 0.8099], ["N", 0.5154, 0.0223, 0.7567], ["Si", 0.7322, 0.795, 0.8371], ["N", 0.4923, 0.6865, 0.6056], ["N", 0.8597, 0.3701, 0.6991], ["Si", 0.8921, 0.7801, 0.5833], ["O", 0.2744, 0.787, 0.8125], ["N", 0.506, 0.1077, 0.5466], ["O", 0.2194, 0.5239, 0.8691], ["N", 0.5073, 0.4334, 0.6246], ["O", 0.8055, 0.0689, 0.7519], ["N", 0.9864, 0.6518, 0.9531], ["N", 0.8836, 0.4245, 0.979], ["Si", 0.5143, 0.0449, 0.594], ["N", 0.3562, 0.2751, 0.5814], ["O", 0.3984, 0.6327, 0.7783], ["N", 0.4983, 0.2044, 0.7091], ["N", 0.0604, 0.4377, 0.9233], ["O", 0.7341, 0.9405, 0.9572], ["Si", 0.749, 0.0574, 0.8597], ["N", 0.3518, 0.1786, 0.4766], ["N", 0.7282, 0.9091, 0.8708], ["O", 0.4171, 0.3563, 0.9844], ["N", 0.4223, 0.4124, 0.4546], ["N", 0.5091, 0.1661, 0.6282], ["N", 0.8117, 0.6574, 0.5897], ["N", 0.8181, 0.5271, 0.9057], ["N", 0.767, 0.0937, 0.5973], ["O", 0.8887, 0.0788, 0.8632], ["N", 0.8773, 0.8721, 0.6234], ["O", 0.4235, 0.6955, 0.8666], ["Si", 0.691, 0.6274, 0.4971], ["N", 0.1082, 0.2666, 0.5655], ["Si", 0.0675, 0.9904, 0.7864], ["N", 0.5124, 0.854, 0.8155], ["N", 0.6641, 0.6767, 0.8638], ["N", 0.1965, 0.3854, 0.7314], ["Si", 0.6127, 0.215, 0.9272], ["N", 0.1125, 0.9393, 0.6781], ["N", 0.8984, 0.5353, 0.6541], ["N", 0.6102, 0.9217, 0.6029], ["N", 0.7863, 0.4774, 0.8191], ["N", 0.8229, 0.88, 0.5496], ["N", 0.512, 0.5088, 0.5464], ["O", 0.3351, 0.8832, 0.9619], ["N", 0.4364, 0.9562, 0.4854], ["Si", 0.9435, 0.9286, 0.6689], ["Si", 0.5013, 0.3976, 0.8772], ["N", 0.0428, 0.5824, 0.7101], ["N", 0.791, 0.5211, 0.5125], ["N", 0.4894, 0.482, 0.8358], ["N", 0.0953, 0.1125, 0.8121], ["N", 0.5154, 0.7928, 0.7304], ["Si", 0.6632, 0.9556, 0.9154], ["O", 0.7491, 0.3146, 0.4694], ["N", 0.1743, 0.5749, 0.7863], ["Si", 0.9804, 0.3294, 0.5708], ["N", 0.971, 0.448, 0.763], ["Si", 0.7637, 0.5946, 0.7858], ["O", 0.108, 0.6288, 0.6225], ["Si", 0.222, 0.9067, 0.7144], ["Si", 0.387, 0.8153, 0.4864], ["Si", 0.5344, 0.6088, 0.8673], ["O", 0.1912, 0.6074, 0.5466], ["Si", 0.4874, 0.8347, 0.6186], ["N", 0.4283, 0.5858, 0.6851], ["Si", 0.2282, 0.1946, 0.5712], ["N", 0.0361, 0.2043, 0.9556], ["N", 0.3376, 0.0847, 0.9344], ["Si", 0.1867, 0.2139, 0.8371], ["N", 0.7314, 0.4602, 0.5932], ["N", 0.4009, 0.7291, 0.5281], ["Si", 0.41, 0.1124, 0.7368], ["N", 0.8929, 0.9098, 0.4574], ["N", 0.9444, 0.923, 0.7913], ["N", 0.2061, 0.8367, 0.5692], ["O", 0.4387, 0.8245, 0.6663], ["O", 0.3192, 0.1932, 0.7624], ["N", 0.8353, 0.6913, 0.8216]]}, "definitions": "The barrier for holes is the channel's valence edge less the insulator's, and that for electrons is the insulator's conduction edge less the channel's. By our own rule, the glass's valence edge passes over one filled level for every 20 anions, which in oxides usually puts it 0.2 to 0.7 eV under the highest, and with nitrogen can put it further. Its conduction edge passes over up to as many empty levels that are spread over fewer than ten atoms.", "notes_on_the_results": {"why_null": "Most of this design's stacks have no gap, so charge can cross their interfaces and pin the line-up. The mean barriers are left null, as are those of each stack with no gap."}, "run_times": ["r²SCAN and HSE06 on the channel's crystal in our DFT code (8 atoms): 44 s on 16 vCPUs (Intel Xeon).", "melt, quench and vibrations of the glass with PET-MAD, 6 runs (129 atoms): 2,822 to 3,154 s each on 4 vCPUs (AMD EPYC).", "r²SCAN relaxation of the glass in our DFT code, 5 runs (129 atoms): 83 to 142 s each on 16 vCPUs (AMD EPYC, Intel Xeon).", "levels of the glass in our DFT code, once with HSE06 and twice with dielectric-dependent PBE0, 5 runs (129 atoms): 141 to 441 s each on 16 vCPUs (AMD EPYC, Intel Xeon).", "r²SCAN relaxation of the glass in our DFT code, with no result: 363 s on 16 vCPUs (Intel Xeon).", "melt and quench of the insulator on the channel with PET-MAD, 10 runs (261 atoms): 1,323 to 1,493 s each on 16 vCPUs (AMD EPYC).", "r²SCAN relaxation of the stack in our DFT code, 10 runs (261 atoms): 230 to 842 s each on 16 vCPUs (AMD EPYC, Intel Xeon)."]}